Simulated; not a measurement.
{"formula": "Ra2B5O9I", "space_group": "Pnn2", "property": "point defect", "of": {"defect": "Si on B's site", "site": ["B", "4c", 0.1763, 0.2963, 0.5]}, "method": {"name": "HSE06 supercell at one k-point, with the atoms held where r²SCAN left them after a search in PBEsol, and corrected for its size", "program": "VASP 6.6.1, with our DFT code for the band gap and the permittivities, and pydefect 0.10.1 for the correction", "known_error": "Twenty donors' levels were 0.13 eV from measured ones on average, but the eight deeper than 0.1 eV were 0.3 off and the worst 1.2."}, "notes": ["Only the nearest neighbours are listed, so longer bonds may be left out.", "The remaining notes are on the crystal's structure and ground state.", "Nearly all the compounds of Ra from which the hull is built are copies of like elements' compounds, so a missing competing phase is likelier than usual.", "The gap in r²SCAN is typically 20 to 30% too narrow, by our tests.", "With spin–orbit coupling a gap in r²SCAN is usually too narrow, so it needn't be nearer the real one than the gap without."], "caution": "Some of these results are doubtful; see the notes after them.", "values": {"host_band_gap_eV": 5.35, "stable_charges": [1, 0, -1], "further_charges_may_be_stable": true, "transition_levels": [{"charges": "+1/0", "above_valence_band_eV": 4.74, "below_conduction_band_eV": 0.61}, {"charges": "0/-1", "above_valence_band_eV": 4.9, "below_conduction_band_eV": 0.44}]}, "structure": {"cell": {"a": 12.027, "b": 11.881, "c": 6.745}, "sites": [["Ra", "4c", 0.0218, 0.2125, 0], ["Ra", "4c", 0.2235, 0.5451, 0.1549], ["B", "4c", 0.0477, 0.7324, 0.4697], ["B", "4c", 0.1763, 0.2963, 0.5], ["B", "4c", 0.216, 0.7156, 0.6782], ["B", "4c", 0.232, 0.8121, 0.3431], ["B", "4c", 0.2571, 0.9851, 0.1334], ["O", "4c", 0.062, 0.2763, 0.418], ["O", "4c", 0.0923, 0.7193, 0.654], ["O", "4c", 0.1212, 0.7542, 0.3134], ["O", "4c", 0.1851, 0.2625, 0.7092], ["O", "4c", 0.1997, 0.4193, 0.4837], ["O", "4c", 0.2168, 0.9342, 0.3009], ["O", "4c", 0.2417, 0.7301, 0.8853], ["O", "4c", 0.2432, 0.0989, 0.0977], ["O", "4c", 0.2326, 0.3, 0.0496], ["I", "2a", 0, 0, 0.6393], ["I", "2b", 0, 0.5, -0.1325]], "relaxed_in": "r²SCAN", "starting_structure": "a guess, made by putting other elements into a known structure and scaling its cell"}, "ground_state": {"method": "r²SCAN", "program": "our DFT code", "energy_above_hull_meV_per_atom": 8, "magnetic_order": "none"}, "notes_on_the_results": {"notes": ["Charges from +1 to −1 were calculated, in a supercell of 136 atoms whose images lie 13.5 Å apart. There, at one mean-value k-point, away from Γ, VASP relaxed 14 defect structures with PBEsol, and then, with r²SCAN, the best at each charge that the defect held. A relaxation stops, often at its first step in the second functional, once it is predicted to gain under 4 meV more in the first or 8 meV in the second, and that gain is counted. One that runs out of steps may have up to 50 meV left. The size correction (after Kumagai and Oba) uses a static permittivity of 6.8 to 7.4 by axis. Of three sites it is on the one that is lowest at a charge of +1, by 0.47 and 1.50 eV in PBEsol. Its other charges were started only there, and on another site its levels may differ. Of the five sites that B has, only three were calculated.", "VASP then ran HSE06 on four of the defect's structures and on the perfect cell, with the atoms held. Those are the states that were stable in r²SCAN or might become so, and the hybrid hasn't tested any other charge. The valence-band top is the perfect cell's highest level, moved by r²SCAN's step from its k-point to the true top, and the gap of 5.3 eV is HSE06's by our DFT code. These values leave out spin–orbit coupling, which narrows the ground state's gap by 0.15 eV.", "As the Fermi level rises through the gap, the defect's charge goes from +1 to 0, then −1. (+1/0) lies 4.74 eV above the valence-band top and 0.61 eV below the conduction-band bottom. (0/−1) lies 4.90 eV above the valence-band top and 0.44 eV below the conduction-band bottom.", "Counting from the valence-band top, the study from r²SCAN's energies, in the same gap, has (+1/0) at 4.23 eV. That study's energy at a charge of 0 isn't plain r²SCAN's, whose self-interaction tends to spread a carrier. The trapped electron's energy is taken from its orbital, as calculated in the same structure without that carrier. Not all of that study's levels are settled.", "At a charge of +1, it has 4 O at 1.62 Å, where B had 4 O at 1.47 to 1.50 Å. At a charge of 0, with one unpaired electron and 56% of the atoms' spin on two Ra, it has 4 O at 1.62 Å, where B had 4 O at 1.47 to 1.50 Å, and one I atom has moved 1.3 Å off its site. At a charge of −1, it has 3 O at 1.71 to 1.74 Å, where B had 4 O at 1.47 to 1.50 Å (of which 1 O is now 2.96 Å away), and lies 0.3 Å off the site, and one O atom has moved 1.9 Å away from the defect's site.", "With self-interaction taken out, the study in r²SCAN traps an electron 1.12 eV from the conduction-band bottom, at a charge of 0. Methods can differ by half an eV or more on such a carrier, even on one structure.", "No starting structure put a second electron into the first one's distortion, so a state with two may lie lower than any here, which would deepen its level or add one.", "The charge 0 is stable by only 0.08 eV, which is within this method's error, so it may not be stable at all. In the study in r²SCAN, the last electron at a charge of −1 is bound hardly more deeply, if at all, than one that traps itself in the perfect crystal, which gains 0.52 eV with its self-interaction avoided. So it may belong or pass to the host, and that charge may not be stable. HSE06 often makes so wide a gap too narrow, by a few tenths of an eV or, in the widest, by over 2 eV, so levels may lie further from one edge or both than is given, and one just inside the true gap may be missed.", "The remaining notes are on the crystal's structure and ground state.", "The crystal's relaxation moved far from the starting structure.", "The ground state's band edges weren't searched for again with spin–orbit coupling, so its gap with that may be too wide."]}, "run_times": {"this_property": ["Our DFT code, r²SCAN single point (68 atoms, 12 k-points): 42 s on 16 vCPUs (Intel Xeon).", "Our DFT code, HSE06 single point with band energies (68 atoms, 4 k-points, bands at 1 k-point): 6.4 min on 32 vCPUs (Intel Xeon).", "Our DFT code, r²SCAN single point with band energies (68 atoms, 45 k-points, bands at 4 k-points): 2.2 min on 16 vCPUs (Intel Xeon).", "Our DFT code, r²SCAN DFPT Γ-point phonons, permittivity and Born charges with their ground state (68 atoms, 12 k-points, 96-point k-mesh for the field's response in a reduced basis): 90 min on 32 vCPUs (Intel Xeon).", "pydefect, finite-size charge corrections, 22 runs: 2 to 4 s each on 4 vCPUs, summing to 53 s.", "Its runs, timed or not, include those on the perfect crystal, and the semilocal search for the defect's structures."]}}